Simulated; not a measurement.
{"molecule": "Nb(NtBu)H", "what": "The cross section and rate for the ionisation of (tert-butylimido)hydridoniobium by electrons, with its polarisability, in the gas", "formula": "C4H10NNb", "ligands": {"NtBu": "tert-butylimido"}, "about": "Each species is calculated as one molecule in vacuum, in its lowest form found. Molecules are chosen to fill series, and some have never been made.", "series": ["The ions of M(NtBu)H, in the gas", "The ions of Nb(NtBu)X, in the gas", "The ions of Nb(NtBu)Hₙ, in the gas"], "method": {"structure": "The lowest form found of the neutral, a triplet, from starts that the learned potential OrbMol-v2 proposed. It was relaxed in ωB97X-D3(BJ), in PySCF.", "cross_section": "The binary-encounter-Bethe (BEB) model of Kim and Rudd (Phys. Rev. A 50, 3954), a formula with no fitted constant, on the binding and kinetic energies of Hartree–Fock orbitals from PySCF 2.15.1. Those are in def2-TZVP. The level with the largest share (98%) of the orbital that ωB97X-D3(BJ)'s ion lacks is moved to ωB97M-V's vertical ionisation energy, as is any that lies above that, and the others keep Hartree–Fock's energies, which are often too deep. The rates depend strongly on those levels, so they're rougher than the peak. It's the total over all the ions that a collision gives, but leaves out excitation followed by autoionisation. Orbitals of like energies are listed together. Atoms beyond Ne have that basis uncontracted, and SBKJC core potentials, after Huo and Kim (Chem. Phys. Lett. 319, 576). Ionisation from those cores is left out.", "on_G₀W₀'s_levels": "The same sum, on ωB97X-D3(BJ)'s orbitals in that basis, with their binding energies from PySCF's G₀W₀ (density-fitted, by analytic continuation), and with no level moved. Each estimates a band of the photoelectron spectrum, without spin–orbit coupling, though beyond about 20 eV a real band often breaks up into satellites. Levels that DFT puts deeper than 40 eV only keep DFT's energies, and are marked so. A level's make-up is Löwdin's, in the free atoms' orbitals. Each spin has levels of its own, which only roughly stand for the ion's multiplets.", "dipole_and_polarisability": "ωB97M-V without its VV10 term, in PySCF, with all electrons in x2c-TZVPPall and diffuse functions. The polarisability is the electronic part alone, from the dipole in small static fields."}, "checks_against_measurements": ["On 1 measured peak cross section of a transition metal's compound, BEB on Hartree–Fock's levels is off by 0.30 Å² (2.0%), but that is too few to judge. BEB on G₀W₀'s levels is off by 9.7%.", "The rates, and the cross sections away from the peak, aren't checked.", "On 23 measured first photoelectron bands of transition metals' compounds (mostly closed shells), G₀W₀ is off by a mean of 0.25 eV (2.6%) and at most 0.7 eV, which passes the limit of 5% that was set beforehand. Their deeper levels aren't checked.", "On 16 measured polarisabilities (of hydrides, halides, three metallocenes and OsO4), ωB97M-V is off by a mean of 0.31 Å³ (3.6%), which passes the limit of 6% that was set beforehand, as do its trends. It had no case like this one, so this counts as unchecked."], "vertical_ionisation_energy_eV": {"ωB97M-V": 6.6, "PBE0-D3(BJ)": 6.66, "r²SCAN-D4": 6.69, "B2GP-PLYP-D3(BJ)": 6.6, "CCSD(T)": 6.59}, "Hartree–Fock_orbitals_[binding_eV,kinetic_eV,electrons]": [[7.4, 25.0, 1, "moved to the ionisation energy"], [8.9, 41.6, 1], [9.4, 34.4, 1], [9.7, 41.0, 1], [10.5, 21.9, 1], [10.9, 23.1, 1], [10.9, 38.5, 1], [10.9, 43.8, 1], [12.8, 33.3, 2], [13.1, 33.5, 2], [13.3, 41.7, 2], [13.7, 28.4, 2], [14.6, 26.9, 4], [16.2, 27.0, 4], [16.5, 32.7, 2], [19.4, 41.7, 2], [25.1, 34.8, 4], [25.5, 47.6, 1], [26.7, 47.8, 1], [30.7, 40.0, 1], [31.5, 44.6, 1], [43.0, 46.2, 2], [45.1, 44.3, 1], [47.0, 44.6, 3], [73.3, 30.9, 1], [75.7, 30.5, 1], [305.3, 435.9, 8], [422.5, 602.0, 2]], "BEB_cross_section_Å²": {"8 eV": 0.296, "10 eV": 0.83, "12 eV": 1.86, "15 eV": 3.96, "20 eV": 8.14, "30 eV": 13.7, "50 eV": 18.0, "70 eV": 18.8, "100 eV": 18.1, "200 eV": 14.2, "500 eV": 8.27, "1000 eV": 5.0}, "its_peak": {"eV": 70, "Å²": 18.8}, "BEB_rate_coefficient_for_Maxwellian_electrons_m³_per_s": {"kT = 2 eV": {"value": 1.2e-15, "with_the_methods'_highest_and_lowest_ionisation_energies": [1.1e-15, 1.2e-15]}, "kT = 3 eV": {"value": 6.4e-15, "with_the_methods'_highest_and_lowest_ionisation_energies": [6.3e-15, 6.4e-15]}, "kT = 5 eV": {"value": 3.3e-14, "with_the_methods'_highest_and_lowest_ionisation_energies": [3.2e-14, 3.3e-14]}, "kT = 10 eV": {"value": 1.5e-13, "with_the_methods'_highest_and_lowest_ionisation_energies": [1.4e-13, 1.5e-13]}}, "on_G₀W₀'s_levels": {"G₀W₀_levels_[binding_eV,kinetic_eV,electrons,make-up]": [[6.7, 26.9, 1, "50% Nb 4d, 43% Nb 5s"], [6.9, 43.1, 1, "96% Nb 4d"], [9.3, 37.8, 2, "46% N 2p"], [9.3, 42.8, 2, "52% N 2p, 28% Nb 4d"], [9.8, 23.2, 1, "50% H 1s, 27% Nb 4d"], [10.1, 24.4, 1, "48% H 1s, 32% Nb 4d"], [12.0, 33.8, 4, "62% C 2p, 27% H 1s"], [12.1, 42.9, 2, "39% C 2p, 28% N 2p"], [13.0, 29.1, 2, "57% C 2p, 41% H 1s"], [13.7, 27.4, 4, "58% C 2p, 34% H 1s"], [15.0, 27.5, 4, "65% C 2p, 24% H 1s"], [15.1, 34.1, 2, "46% C 2p, 20% H 1s"], [17.3, 42.2, 2, "33% C 2p, 22% H 1s"], [22.1, 35.6, 4, "47% C 2s, 32% H 1s"], [22.4, 48.4, 2, "32% N 2s, 23% C 2s"], [26.3, 42.3, 2, "48% C 2s"], [38.6, 45.7, 2, "98% Nb 4p"], [41.1, 44.7, 4, "96% Nb 4p", "DFT's"], [65.7, 30.9, 2, "97% Nb 4s", "DFT's"], [279.4, 435.5, 8, "99% C 1s", "DFT's"], [391.3, 601.3, 2, "100% N 1s", "DFT's"]], "BEB_cross_section_Å²": {"8 eV": 0.383, "10 eV": 1.21, "12 eV": 2.61, "15 eV": 5.39, "20 eV": 10.3, "30 eV": 16.4, "50 eV": 20.9, "70 eV": 21.6, "100 eV": 20.6, "200 eV": 16.0, "500 eV": 9.24, "1000 eV": 5.57}, "its_peak": {"eV": 68, "Å²": 21.6}, "BEB_rate_coefficient_for_Maxwellian_electrons_m³_per_s": {"kT = 2 eV": 1.6e-15, "kT = 3 eV": 8.6e-15, "kT = 5 eV": 4.2e-14, "kT = 10 eV": 1.8e-13}, "agreement": "Its first level, at 6.71 eV, is 2% above ωB97M-V's vertical ionisation energy without its spin–orbit shift. Its peak is 15% above that on Hartree–Fock's levels, and its rate at kT = 3 eV is 35% above theirs."}, "in_ωB97M-V": {"dipole_moment_D": 2.75, "mean_polarisability_Å³": 19.9}, "atoms_in_ωB97X-D3(BJ)_Å": "Nb 0.000 0.000 0.000; C -3.624 0.091 1.406; C -2.725 1.266 0.997; C -3.322 2.001 -0.210; C -2.539 2.233 2.175; N -1.430 0.742 0.620; H -3.183 -0.452 2.256; H -3.733 -0.613 0.566; H -4.624 0.449 1.699; H -2.664 2.828 -0.518; H -4.314 2.414 0.037; H -3.429 1.310 -1.060; H -2.089 1.710 3.033; H -3.509 2.652 2.490; H -1.877 3.064 1.888; H -0.620 -1.003 -1.354", "run_times": ["ωB97X-D3(BJ) relaxations of a neutral species, with its vibrations, and its single points in four functionals and with spin–orbit coupling, and its ions at that structure, its Hartree–Fock orbitals and its dipole in small fields, in PySCF (16 atoms): 1,207 s on 8 vCPUs (AMD EPYC).", "ωB97X-D3(BJ) single points of a neutral and its cation, with the neutral's Hartree–Fock orbitals and G0W0 levels, in PySCF (16 atoms): 155 s on 8 vCPUs (AMD EPYC)."]}